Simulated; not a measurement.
{"step": "H2* + Cl* → HCl* + H*", "covered_by": "Cl*, 12 in the cell, or 8.6 a nm²", "face": "Al₃Ta(110)", "about": "Part of a network of reactions for the thermal atomic layer deposition of Al3Ta on itself. The slab was cut from the crystal at rev-vdW-DF2's lattice (a = 3.846, c = 8.550 Å), and is 8.1 Å thick, with its lowest 57% of atoms held and Al outermost. In rev-vdW-DF2 it had the lowest surface energy of 23 endings of 9 low-index faces that aren't polar, each in its smallest cell, at chemical potentials midway between those of the film's equilibria with its two neighbouring solids. In rev-vdW-DF2's tests of this slab with Cl, CO and an adatom, a finer k-mesh than the energies' moved an energy of adsorption by up to 0.01 eV (0.7%), a wider cell (where the site was the same) by 0.01 eV (0.6%), and more held layers by 0.04 eV (2.3%), where the percentages are of those energies' mean size.", "method": "Plane-wave PAW DFT in our DFT code. rev-vdW-DF2 made the structures and vibrations, from starts that learned potentials proposed, and r²SCAN+rVV10, optB88-vdW and RPBE are single points on those structures. optB88-vdW is close kin to rev-vdW-DF2, so their agreement shows little. RPBE has no dispersion, so it binds large fragments too weakly, to the slab and to each other. A star marks what is adsorbed. Energies are electronic, with no zero-point energy unless they say so. PET-MAD ran with D3 dispersion. The slab is Al66Ta18, with its lowest 48 atoms held, in a cell of 1.40 nm² by 25 Å, with a dipole correction. Its k-mesh is 2×2 shifted for structures and 3×3 for energies, which are extrapolated from a Gaussian smearing of 0.2 eV. Each energy had a search for lower electronic states. rev-vdW-DF2's also tested for a magnet, and the other methods have spin only where it found one. In a bond or a structure the slab's atoms are marked (s) and the layer's (l), and z is from the slab's highest atom under the layer alone. Atoms count as bonded within 1.22 times the sum of their covalent radii plus 0.1 Å, and hollows of different stacking aren't told apart. Wavenumbers are with the slab held still, so by the reduced mass the stretch of a bond to one of its atoms is too low, by up to about half where that atom is much the lighter. The layer is held still too, so the stretch of a heavy atom's bond to one of its light atoms can be several times too low. The layer's copies are spectators, and whatever the equation names is added to them. Every structure has that same count, which stay whole on the slab but are arranged anew, and its energy is taken against the layer alone, as its own search arranged it, which needn't be the lowest way. What is added can squeeze the spectators into the rest of a small cell, which can cost more than on a wide face at this coverage. Only a metal atom that is added, bare or in a complex, may bond to spectators, and not if one of its ligands is their like. Any other bond to one counts as another species, and so as another step. Whether such a layer would form, or last at a process's temperature, isn't tested here. Each reactant and product is at its lowest found, in a cell of its own with the whole layer. But H2* was sought by landing the free molecule, so a lower form may lie behind a barrier. A path may pass through such a form, and the values still count from the given one.", "the_layer_alone_in_rev-vdW-DF2": {"copies_by_their_bonds": {"Cl to 2 Al": 7, "Cl to 2 Al and 1 Ta": 3, "Cl to 1 Al": 2}, "it_rebuilds_the_face": "It moves atoms of the slab by up to about 1.6 Å."}, "search": "The learned potential PET-MAD began 18 scans and 40 guesses with the bonds half made, tried tops in 112 further arrangements of the spectators, and refined the lowest. DFT tried 4 of its lowest paths, and a lower one may exist. Moves between sites, of the spectators too, are taken to be faster than the step.", "known_errors": ["Against 15 barriers of small molecules on Ru, Rh, Ir and NiAl, derived from measurements (three are those of functionals that match molecular beams, one of them RPBE), the mean absolute error was 0.41 eV (46% of the mean size) in rev-vdW-DF2, 0.50 (55%) in r²SCAN+rVV10, 0.35 (39%) in optB88-vdW and 0.16 (18%) in RPBE. On average rev-vdW-DF2 put the 7 from the gas 0.56 eV (77%) too low, the 5 splittings on the surface 0.29 eV (31%) too low and the 3 recombinations 0.28 eV (22%) too high. In rev-vdW-DF2, 29 differences between them of over 0.2 eV (0.87 on average) were 58% off, and 86% had the right sign. So rev-vdW-DF2 missed our pass mark (0.2 eV and 25%, with differences under 50% off and 85% right in sign). RPBE met it. Trends between faces are barely tested. No measured case had a halogen, a precursor or a large ligand, or was on Mo or a silicide.", "That check is of clean faces. Among spectators only two values were checked, water's binding among O on Ru and CO's barrier to burning among O on Rh (with 0.44 of a layer, against the measured 0.5), and the mean absolute error was 0.18 eV (20% of the mean size) in rev-vdW-DF2, 0.33 (37%) in r²SCAN+rVV10, 0.18 (21%) in optB88-vdW and 0.27 (30%) in RPBE. These are too few for a pass.", "A lower arrangement may exist. A fragment that is no step's reactant has seldom had such a start.", "Of 161 random states and tops on covered faces, a search twice as long from another seed found one lower by over 0.1 eV for 29 (18%), by 1.12 eV at most, and only a higher one for 25. It found one for 1 of the 2 that had none.", "In 14 random cases with no spin in the narrower cells, VASP's r²SCAN+rVV10 gave the saddles' heights over their two ends within 0.008 eV of this program's on average (1.0% of their mean size), and 0.04 eV at worst."], "outcome": "The top is a saddle that was converged on DFT's forces, with a negative curvature along its mode. DFT relaxations from its two sides gave the structures before and after it. Those could stop at 0.05 eV/Å, so either may be a shelf and no true minimum.", "top_above_the_reactants_eV": {"covered": {"rev-vdW-DF2": 1.76, "r²SCAN+rVV10": 1.65, "optB88-vdW": 1.85, "RPBE": 1.96, "range": "0.31 eV, 17% of their mean size (0.20 eV without RPBE)"}, "clean": {"rev-vdW-DF2": 1.44, "r²SCAN+rVV10": 1.48, "optB88-vdW": 1.5, "RPBE": 1.46}}, "top_above_the_products_eV": {"covered": {"rev-vdW-DF2": 1.57, "r²SCAN+rVV10": 1.61, "optB88-vdW": 1.62, "RPBE": 2.09, "range": "0.52 eV, 30% of their mean size (0.05 eV without RPBE)"}, "clean": {"rev-vdW-DF2": -0.02, "r²SCAN+rVV10": 0.0, "optB88-vdW": -0.01, "RPBE": 0.04}}, "reaction_energy_eV": {"covered": {"rev-vdW-DF2": 0.19, "r²SCAN+rVV10": 0.04, "optB88-vdW": 0.23, "RPBE": -0.13, "range": "0.36 eV, 244% of their mean size (0.19 eV without RPBE)", "signs": "differ, but only by RPBE's"}, "clean": {"rev-vdW-DF2": 1.46, "r²SCAN+rVV10": 1.48, "optB88-vdW": 1.51, "RPBE": 1.42}}, "rise_of_the_top_from_the_clean_face_eV": {"r²SCAN+rVV10": 0.89, "optB88-vdW": 1.05, "RPBE": 1.62, "signs": "agree"}, "rates": {"about": "By transition-state theory, at kT/h over the highest in free energy of the top and the two sides, with no tunnelling, diffusion or count of equivalent paths. Where two fragments meet, a constant is per site, and is to be multiplied by both coverages. The adsorbate's atoms vibrate harmonically on a rigid slab, with imaginary modes and those under 50 cm⁻¹ raised to that, which understates the entropy of what is loosely bound. They leave out the layer's own vibrations and the entropy of its arrangements.", "°C": [200, 300, 400], "forward": {"rev-vdW-DF2_zero_point_change_to_the_top_eV": 0.04, "rev-vdW-DF2_prefactor_over_the_top_at_300_°C_per_s": "9.4e+09", "log10_rate_constant_per_s": {"rev-vdW-DF2": [-9.0, -5.8, -3.6], "r²SCAN+rVV10": [-7.9, -4.9, -2.9], "optB88-vdW": [-10.0, -6.7, -4.4], "RPBE": [-11.1, -7.6, -5.1], "range": [3.2, 2.7, 2.2], "range_without_RPBE": [2.1, 1.8, 1.5]}}, "backward": {"rev-vdW-DF2_zero_point_change_to_the_top_eV": -0.02, "rev-vdW-DF2_prefactor_over_the_top_at_300_°C_per_s": "2.4e+11", "log10_rate_constant_per_s": {"rev-vdW-DF2": [-5.1, -2.3, -0.3], "r²SCAN+rVV10": [-5.6, -2.6, -0.6], "optB88-vdW": [-5.7, -2.7, -0.7], "RPBE": [-10.7, -6.9, -4.2], "range": [5.6, 4.6, 3.9], "range_without_RPBE": [0.6, 0.4, 0.4]}}}, "in_rev-vdW-DF2": {"apart": {"H2*": "it lies clear of the slab", "Cl*": "Cl to 1 Al", "HCl*": "it lies clear of the slab", "H*": "H to 2 Al and 1 Ta"}, "along_the_path": {"before": {"eV_against_the_top_on_the_structures_mesh": -1.16, "parting_H1–H2_Å": 0.75, "forming_H2–Cl3_Å": 3.31, "bonded": "Cl to 1 Al and 1 Ta"}, "top": {"eV_against_the_top_on_the_structures_mesh": 0.0, "parting_H1–H2_Å": 1.26, "forming_H2–Cl3_Å": 1.42, "bonded": "H to 2 Al; Cl to 1 Ta"}, "after": {"eV_against_the_top_on_the_structures_mesh": -0.84, "parting_H1–H2_Å": 4.32, "forming_H2–Cl3_Å": 1.29, "bonded": "H to 2 Al"}}, "at_the_top": {"bonds_to_the_slab_Å": {"H1–Al(s)": [1.81, 1.83], "Cl3–Ta(s)": [2.73]}, "own_bonds_Å": {"H2–Cl3": 1.42}, "bader_charge_e": -0.89, "bader_charges_e": {"H1": -0.73, "H2": 0.27, "Cl3": -0.43}, "work_function_eV": {"the_layer_alone": 5.16, "with_it": 5.04}, "wavenumbers_cm-1": "475i 137 152 202 709 882 1138 1210 1585", "to_the_nearest_spectators_Å": ["H1–Cl(l) 2.54", "Cl3–Cl(l) 3.05", "Cl3–Cl(l) 3.27"], "structure_Å": "H1 0.00 0.00 0.05; H2 -0.01 -1.06 0.73; Cl3 -0.02 -2.48 0.61; Al(s) -1.43 -0.30 -1.02; Al(s) 1.45 -0.30 -1.02; Ta(s) 0.02 -2.53 -2.12; Cl(l) 0.14 2.09 1.50; Cl(l) -0.22 -5.50 0.88; Cl(l) -2.55 -0.52 1.25"}}, "doubts": ["Some of these results are doubtful; see the notes after them."], "notes_on_the_results": {"doubts": ["H2*, with the layer, moves an atom of the slab by about 1.56 Å, so it doesn't simply lie on the face as that was cut.", "Cl*, with the layer, moves an atom of the slab by about 1.52 Å, so it doesn't simply lie on the face as that was cut.", "In rev-vdW-DF2 1 of 5 starts of Cl* didn't stay as they were. The lowest of those moved an atom of the surface by 2.5 Å, 0.03 eV below the given state, which may be short-lived.", "HCl*, with the layer, moves an atom of the slab by about 1.56 Å, so it doesn't simply lie on the face as that was cut.", "H*, with the layer, moves an atom of the slab by about 1.34 Å, so it doesn't simply lie on the face as that was cut.", "The top, with the layer, moves an atom of the slab by about 1.53 Å, so it doesn't simply lie on the face as that was cut."]}, "run_times": ["a search for a fragment's layers with the learned potential PET-MAD (108 atoms): 2,797 s on 16 vCPUs (AMD EPYC).", "anneals by molecular dynamics, and relaxations with a learned potential, and not DFT (96 atoms): 98 s on one shared H100.", "relaxations with a learned potential, and not DFT (96 atoms): 2 s on one shared H100.", "rev-vdW-DF2 relaxation of a slab in our DFT code, 5 runs (96 atoms): 122 to 276 s each on 16 vCPUs (AMD EPYC, Intel Xeon).", "rev-vdW-DF2 single point on a slab in our DFT code, with a search for lower electronic states, 3 runs (96 to 99 atoms): 73 to 499 s each on 16 vCPUs (AMD EPYC, Intel Xeon).", "a search for a fragment's poses with the learned potential PET-MAD (86 atoms): 102 s on 16 vCPUs (AMD EPYC).", "a search for a step's saddles with the learned potential PET-MAD, 2 runs (87 to 99 atoms): 1,009 to 3,315 s each on 16 vCPUs (AMD EPYC, Intel Xeon).", "a search for a fragment's poses among spectators with the learned potential PET-MAD (98 atoms): 744 s on 16 vCPUs (Intel Xeon).", "rev-vdW-DF2 search for a saddle and its ends in our DFT code, with the learned potential PET-MAD choosing the steps (99 atoms): 2,008 s on 16 vCPUs (Intel Xeon).", "r²SCAN+rVV10 single point on a slab in our DFT code, with a search for lower electronic states, 2 runs (96 to 99 atoms): 197 to 225 s each on 16 vCPUs (AMD EPYC).", "optB88-vdW single point on a slab in our DFT code, with a search for lower electronic states, 2 runs (96 to 99 atoms): 74 to 90 s each on 16 vCPUs (AMD EPYC, Intel Xeon).", "RPBE single point on a slab in our DFT code, with a search for lower electronic states, 2 runs (96 to 99 atoms): 45 to 72 s each on 16 vCPUs (AMD EPYC, Intel Xeon).", "rev-vdW-DF2 force constants of an adsorbate by finite differences in our DFT code (99 atoms): 670 s on 16 vCPUs (Intel Xeon)."]}